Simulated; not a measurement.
{"formula": "Na2RaPb4", "space_group": "I4/mmm", "property": "relaxed structure and formation energy", "method": {"name": "r²SCAN", "program": "our DFT code", "known_error": "On alloys and other crystals with few anions or none in our tests, it missed measured formation enthalpies by 0.05 eV per atom and volumes by 1.5% on average."}, "notes": ["A learned potential took the relaxation's first steps, and DFT finished it. No distortion of lower symmetry was looked for, except any that an order of spins or orbitals brings, so the crystal may be unstable against one.", "The hull is built from a list of measured and predicted phases of these elements, in the same method. Most of those were relaxed by a learned potential and then loosely by DFT, which in a few left the potential's cell as it was.", "Without spin–orbit coupling, which lowers free atoms of Tl, Pb, Bi and Po, the cohesive energy is too high.", "The states at the Fermi level are averaged over about 0.1 eV.", "The formation energy is relative to bcc Na, bcc Ra and fcc Pb.", "Rough estimates, from structures that learned potentials relaxed, put some other structures of this formula higher, and DFT didn't calculate them.", "Nearly all the compounds of Ra from which the hull is built are copies of like elements' compounds, so a missing competing phase is likelier than usual.", "Radium has no stable isotope, so this crystal is radioactive."], "values": {"formation_energy_eV_per_atom": -0.374, "energy_above_hull_meV_per_atom": 28, "cohesive_energy_eV_per_atom": 2.5, "band_gap_eV": 0.0, "states_at_fermi_level_per_eV_per_atom": 0.42, "unenhanced_sommerfeld_coefficient_mJ_per_K2_per_mol_of_atoms": 1.0, "density_g_per_cm3": 7.89, "volume_Å3_per_atom": 33.1, "magnetic_order": "none", "formation_energy_with_spin_orbit_eV_per_atom": -0.403, "band_gap_with_spin_orbit_eV": 0.0, "states_at_fermi_level_with_spin_orbit_per_eV_per_atom": 0.53, "dimensions_of_bonding": 3, "is_polar": false, "nearest_neighbours_Å": {"Pb–Pb": 3.21, "Na–Na": 3.32, "Ra–Pb": 3.63}, "neighbours": {"Na": "2 Na at 3.32 Å and 8 Pb at 3.46 Å", "Ra": "12 Pb (4 at 3.63 and 8 at 4.02 Å)", "Pb": "4 Pb (2 at 3.21 and 2 at 3.59 Å), 4 Na at 3.46 Å and 3 Ra (1 at 3.63 and 2 at 4.02 Å)"}, "lowest_mixture_of_other_formulas": [{"formula": "NaPb", "space_group": "I4_1/acd", "share_of_atoms": 0.571, "formation_energy_eV_per_atom": -0.273, "structure_is_from": "the Materials Project"}, {"formula": "RaPb2", "space_group": "P-3m1", "share_of_atoms": 0.429, "formation_energy_eV_per_atom": -0.572, "structure_is_by_analogy": true}], "energy_above_that_mixture_meV_per_atom": 28}, "structure": {"cell": {"a": 8.354, "c": 6.639}, "sites": [["Na", "4d", 0, 0.5, 0.25], ["Ra", "2a", 0, 0, 0], ["Pb", "8h", 0.3076, 0.3076, 0]], "relaxed_in": "r²SCAN", "before_relaxation": {"source": "a guess, made by putting other elements into another crystal's structure, with its cell estimated from like compounds, by learned potentials and a fit to DFT's volumes", "space_group": "I4/mmm", "cell": {"a": 8.352, "c": 6.739}, "sites": [["Na", "4d", 0, 0.5, 0.25], ["Ra", "2a", 0, 0, 0], ["Pb", "8h", 0.3114, 0.3114, 0]]}}, "notes_on_the_results": {"notes": ["The values with spin–orbit coupling rest on a further run, with no atom moved. All the others leave it out. In our tests on six compounds, our DFT code and VASP differed by 0.01 eV per atom on average in the coupling's effect on the formation energy. The coupling's change in the states at the Fermi level is only rough, above all near a band's edge, since its tetrahedra aren't corrected for the bands' curvature.", "The relaxed crystal is itself among the listed phases, one built by analogy with a form of Na₂BaPb₄.", "No moments survive from a start with parallel spins."]}, "run_times": {"relaxation_and_ground_state": ["The learned potential PET-MAD, first guess at the structure, which DFT may not use (7 atoms): 7 s on 4 vCPUs (AMD EPYC).", "Our DFT code, r²SCAN single point, 4 runs (7 atoms): from 16 s (192 k-points, light settings) to 35 s (45 k-points, spin-polarised) on 4 vCPUs (Intel Xeon), summing to 1.7 min.", "Our DFT code, r²SCAN relaxation (7 atoms, 192 k-points, 7 steps): 2.4 min on 4 vCPUs (Intel Xeon).", "Our DFT code, r²SCAN single point with band energies (7 atoms, 192 k-points, bands at 94 k-points): 49 s on 4 vCPUs (Intel Xeon).", "Our DFT code, r²SCAN single point with density of states (7 atoms, 5×5×5 k-mesh, 10×10×10 k-mesh for the density of states): 33 s on 4 vCPUs (Intel Xeon).", "Our DFT code, r²SCAN+SOC single point with density of states (7 atoms, 5×5×5 k-mesh, 10×10×10 k-mesh for the density of states): 47 s on 16 vCPUs (AMD EPYC).", "Together these used 35 vCPU-minutes."]}}